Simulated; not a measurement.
{"formula": "Ca5Ga2Sn5", "space_group": "C2/m", "property": "optical response and colour of a metal", "method": {"name": "r²SCAN", "program": "dft", "known_error": "In our tests on 21 metals, its reflectance near 633 nm missed the measured one by 4 percentage points in the median, but by 19 to 28 in copper, TiN and AuAl₂, and in an earlier test by 38 in VN."}, "notes": ["The spectrum is that of independent particles, without local fields or spin–orbit coupling. The free electrons' damping isn't calculated, but taken as 0.1 eV. The transitions between bands are smeared by 0.1 eV, and their lifetimes, which would smooth peaks and dips, are left out.", "A reflectance is a flat surface's at normal incidence, and the colour is that of its mirror reflection in daylight. They and ε are means over polarisations. The film is free-standing and has that mean ε, and the sunlight is AM1.5G. The sphere is far smaller than the wavelength, and a value for a range is a mean over photon energy.", "The lowest plasmon is taken as the first energy at which ε₁ rises through zero with an ε₂ under 2, or under 5 if that zero is sharp. The strongest peak of energy loss can lie far higher. Over 8 eV ε₁ often grazes zero, so the plasmon can be many eV wide, and another zero could have counted. Its energy hasn't been tested against measurement."], "caution": "The crystal's structure or ground state is in some doubt; see the notes after the results.", "structure": {"cell": {"a": 16.171, "b": 4.674, "c": 11.109, "beta": 128.85}, "sites": [["Ca", "2a", 0, 0, 0], ["Ca", "4i", 0.109, 0, 0.4187], ["Ca", "4i", 0.1848, 0, 0.8262], ["Ga", "4i", 0.3608, 0, 0.7727], ["Sn", "2d", 0, 0.5, 0.5], ["Sn", "4i", 0.2555, 0, 0.3122], ["Sn", "4i", 0.4435, 0, 0.1547]], "relaxed_in": "r²SCAN", "starting_structure": "a calculated one from the Alexandria database"}, "values": {"unscreened_plasma_energy_of_free_electrons_eV": 3.12, "least_unscreened_plasma_energy_over_polarisations_eV": 2.41, "polarisation_of_plasmon_and_onset": "in the direction in which the crystal conducts best", "lowest_plasmon_eV": 12.72, "interband_onset_eV": null, "reflectance_percent": {"450 nm": 55, "550 nm": 56, "633 nm": 57, "650 nm": 57}, "permittivity_at_633_nm": {"ε1": -0.49, "ε2": 19}, "interband_ε2": {"0.5 eV": 53, "0.75 eV": 35, "1 eV": 25, "1.25 eV": 22, "1.5 eV": 23, "2 eV": 19, "3 eV": 13, "5 eV": 5.5}, "plasmonic_quality_−ε1/ε2_at_633_nm": 0.03, "colour_CIELAB": {"L*": 80, "a*": 1, "b*": 1, "C*": 2}, "sunlight_absorbed_by_an_opaque_piece_percent": 42, "daylight_through_a_10_nm_film_percent": 26, "width_of_hyperbolic_range_eV": 0.06, "absorption_of_a_small_sphere_in_water_um2_per_um3": {"400 to 700 nm": 17, "700 to 1350 nm": 5.3}, "mean_interband_ε2_from_800_to_2500_nm": 29}, "ground_state": {"method": "r²SCAN", "program": "dft", "energy_above_hull_meV_per_atom": 90, "magnetic_order": "none"}, "notes_on_the_results": {"notes": ["The free electrons' plasma energy is 3.12 eV (3.6 at 4° from c, 3.2 along b and 2.4 nearly perpendicular to the bc plane). The plasmon is given for light polarised in the direction in which the crystal conducts best. With the transitions between bands, the lowest plasmon lies at 12.72 eV, where that polarisation's ε₁ rises through zero and ε₂, with the free electrons' part, is 0.28.", "For light polarised in the direction in which the crystal conducts best, the ε₂ of the transitions between bands is already over 1 at 0.3 eV, the lowest energy that is looked at, so no onset is given. A clear window, in which it stays under 1 just above the plasmon, is looked for only where the plasmon lies under 5 eV.", "At 633 nm, by axis, ε is −10 + 13i at 4° from c, −2.8 + 31i nearly perpendicular to the bc plane and 11 + 15i along b. Depending on the polarisation, the reflectance runs from 43 to 66%, a contrast of 23 points.", "The absorption of a small sphere of it in water has no strong, clear peak between 0.5 and 5 eV, but rises to 89 μm² per μm³ by 5 eV. The sphere's plasmon needs ε₁ near −3.5 and a small ε₂.", "From 1.67 eV to 1.73 eV the crystal is hyperbolic: ε₁ is negative for one polarisation and positive for another, and in both larger in size than ε₂. The loss matters least at 1.68 eV, where ε is −16 + 15i at 16° from c and 10 + 9.8i along b. Its lower end is set by the negative ε₁, and just beyond it ε is −16 + 16i at 16° from c. Its upper end is set by the negative ε₁, and just beyond it ε is −14 + 14i at 15° from c.", "The remaining notes are on the crystal's structure and ground state.", "Started from a learned potential's guess instead, DFT relaxes the crystal into another form, with space group C2/m and 28.02 Å³ per atom, which is 5 meV per atom lower."]}, "run_times": {"this_property": ["r²SCAN single point with independent-particle optics (12 atoms, 192 k-points, 190 bands, k·p interpolation between the k-points): 66 s on 16 vCPUs (AMD EPYC)."]}}